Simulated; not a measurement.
{"series": "Ions by the loss of F from SiHₙFI, in the gas", "what_changes": "the number of H ligands, n", "about": "These values are gathered from the members' own records, and the series may have further members that aren't given here. A pair of members is compared in the methods that have both. The methods disagree on it if two put it in opposite orders, each by more than any stated margin, and it's otherwise too close to tell if one is within that margin. Signs are counted likewise. A percentage is null where the mean size is within the margin. Agreement between methods doesn't show that they're right.", "quantities": [{"quantity": "the threshold at 0 K of dissociative attachment, with the electron on what is lost, in eV", "methods_and_checks": ["A threshold is the least energy that an electron has to bring for the parts at rest, with no barrier or resonance calculated, and a negative one means that the step gives out energy. Single points in PySCF, in a triple-zeta basis with diffuse functions (quadruple zeta for CCSD(T)), on ωB97X-D3(BJ) structures, with a shared spin–orbit shift and, unless the value is vertical, zero-point energy. A member may never have been made. Each ion has the lowest form that any start reached. Other isomers weren't searched for, and may lie lower. Thresholds of attachment aren't checked against measurements."], "members": [{"member": "e⁻ + SiFI → SiI + F⁻", "ωB97M-V": 2.88, "PBE0-D3(BJ)": 2.71, "r²SCAN-D4": 2.76, "B2GP-PLYP-D3(BJ)": 2.72, "CCSD(T)": 2.77}, {"member": "e⁻ + SiHFI → SiHI + F⁻", "ωB97M-V": 1.59, "PBE0-D3(BJ)": 1.83, "r²SCAN-D4": 2.01, "B2GP-PLYP-D3(BJ)": 1.72, "CCSD(T)": 1.67}, {"member": "e⁻ + SiH2FI → SiH2I + F⁻", "ωB97M-V": 3.09, "PBE0-D3(BJ)": 2.93, "r²SCAN-D4": 2.95, "B2GP-PLYP-D3(BJ)": 3.0, "CCSD(T)": 3.08}], "agreement": {"margin": 0.05, "all methods": {"on_each_member's_sign": {"agree": 3, "disagree": 0}, "on_each_pair's_order": {"agree": 3, "disagree": 0}}, "PBE0-D3(BJ) against ωB97M-V": {"on_each_member's_sign": {"agree": 3, "disagree": 0}, "on_each_pair's_order": {"agree": 3, "disagree": 0}, "mean_difference": -0.03, "mean_absolute_difference_as_percent_of_the_mean_size": 7.5, "mean_absolute_difference_in_changes_between_members_as_percent_of_their_mean_size": 27.3}, "r²SCAN-D4 against ωB97M-V": {"on_each_member's_sign": {"agree": 3, "disagree": 0}, "on_each_pair's_order": {"agree": 3, "disagree": 0}, "mean_difference": 0.0533, "mean_absolute_difference_as_percent_of_the_mean_size": 9.0, "mean_absolute_difference_in_changes_between_members_as_percent_of_their_mean_size": 37.3}, "B2GP-PLYP-D3(BJ) against ωB97M-V": {"on_each_member's_sign": {"agree": 3, "disagree": 0}, "on_each_pair's_order": {"agree": 3, "disagree": 0}, "mean_difference": -0.04, "mean_absolute_difference_as_percent_of_the_mean_size": 5.0, "mean_absolute_difference_in_changes_between_members_as_percent_of_their_mean_size": 19.3}, "CCSD(T) against ωB97M-V": {"on_each_member's_sign": {"agree": 3, "disagree": 0}, "on_each_pair's_order": {"agree": 3, "disagree": 0}, "mean_difference": -0.0133, "mean_absolute_difference_as_percent_of_the_mean_size": 2.6, "mean_absolute_difference_in_changes_between_members_as_percent_of_their_mean_size": 12.7}}}, {"quantity": "the threshold at 0 K of dissociative ionisation, in eV", "methods_and_checks": ["A threshold is the least energy that an electron has to bring for the parts at rest, with no barrier or resonance calculated, and a negative one means that the step gives out energy. Single points in PySCF, in a triple-zeta basis with diffuse functions (quadruple zeta for CCSD(T)), on ωB97X-D3(BJ) structures, with a shared spin–orbit shift and, unless the value is vertical, zero-point energy. A member may never have been made. Each ion has the lowest form that any start reached. Other isomers weren't searched for, and may lie lower. The check that follows covers only the members that are marked as within it. On 16 measured thresholds of dissociative ionisation (of halomethanes, three hydrides and three carbonyls), ωB97M-V is off by a mean of 0.25 eV (2.1%), which passes the limit of 3% that was set beforehand, as do its trends."], "members": [{"member": "e⁻ + SiFI → SiI⁺ + F + 2 e⁻", "ωB97M-V": 13.3, "PBE0-D3(BJ)": 13.26, "r²SCAN-D4": 13.4, "B2GP-PLYP-D3(BJ)": 13.23, "CCSD(T)": 13.3}, {"member": "e⁻ + SiHFI → SiHI⁺ + F + 2 e⁻", "ωB97M-V": 13.73, "PBE0-D3(BJ)": 13.69, "r²SCAN-D4": 13.83, "B2GP-PLYP-D3(BJ)": 13.71, "CCSD(T)": 13.79}, {"member": "e⁻ + SiH2FI → SiH2I⁺ + F + 2 e⁻", "ωB97M-V": 13.99, "PBE0-D3(BJ)": 13.88, "r²SCAN-D4": 14.03, "B2GP-PLYP-D3(BJ)": 13.93, "CCSD(T)": 14.03}], "agreement": {"margin": 0.05, "all methods": {"on_each_member's_sign": {"agree": 3, "disagree": 0}, "on_each_pair's_order": {"agree": 3, "disagree": 0}}, "PBE0-D3(BJ) against ωB97M-V": {"on_each_member's_sign": {"agree": 3, "disagree": 0}, "on_each_pair's_order": {"agree": 3, "disagree": 0}, "mean_difference": -0.0633, "mean_absolute_difference_as_percent_of_the_mean_size": 0.5, "mean_absolute_difference_in_changes_between_members_as_percent_of_their_mean_size": 10.1}, "r²SCAN-D4 against ωB97M-V": {"on_each_member's_sign": {"agree": 3, "disagree": 0}, "on_each_pair's_order": {"agree": 3, "disagree": 0}, "mean_difference": 0.08, "mean_absolute_difference_as_percent_of_the_mean_size": 0.6, "mean_absolute_difference_in_changes_between_members_as_percent_of_their_mean_size": 8.7}, "B2GP-PLYP-D3(BJ) against ωB97M-V": {"on_each_member's_sign": {"agree": 3, "disagree": 0}, "on_each_pair's_order": {"agree": 3, "disagree": 0}, "mean_difference": -0.05, "mean_absolute_difference_as_percent_of_the_mean_size": 0.4, "mean_absolute_difference_in_changes_between_members_as_percent_of_their_mean_size": 7.2}, "CCSD(T) against ωB97M-V": {"on_each_member's_sign": {"agree": 3, "disagree": 0}, "on_each_pair's_order": {"agree": 3, "disagree": 0}, "mean_difference": 0.0333, "mean_absolute_difference_as_percent_of_the_mean_size": 0.2, "mean_absolute_difference_in_changes_between_members_as_percent_of_their_mean_size": 8.7}}}, {"quantity": "the threshold at 0 K of dissociative attachment, with the electron on what remains, in eV", "methods_and_checks": ["A threshold is the least energy that an electron has to bring for the parts at rest, with no barrier or resonance calculated, and a negative one means that the step gives out energy. Single points in PySCF, in a triple-zeta basis with diffuse functions (quadruple zeta for CCSD(T)), on ωB97X-D3(BJ) structures, with a shared spin–orbit shift and, unless the value is vertical, zero-point energy. A member may never have been made. Each ion has the lowest form that any start reached. Other isomers weren't searched for, and may lie lower. Thresholds of attachment aren't checked against measurements."], "members": [{"member": "e⁻ + SiFI → SiI⁻ + F", "ωB97M-V": 4.8, "PBE0-D3(BJ)": 4.36, "r²SCAN-D4": 4.42, "B2GP-PLYP-D3(BJ)": 4.63, "CCSD(T)": 4.6}, {"member": "e⁻ + SiHFI → SiHI⁻ + F", "ωB97M-V": 3.52, "PBE0-D3(BJ)": 3.45, "r²SCAN-D4": 3.61, "B2GP-PLYP-D3(BJ)": 3.62, "CCSD(T)": 3.54}, {"member": "e⁻ + SiH2FI → SiH2I⁻ + F", "ωB97M-V": 4.17, "PBE0-D3(BJ)": 4.07, "r²SCAN-D4": 4.23, "B2GP-PLYP-D3(BJ)": 4.29, "CCSD(T)": 4.24}], "agreement": {"margin": 0.05, "all methods": {"on_each_member's_sign": {"agree": 3, "disagree": 0}, "on_each_pair's_order": {"agree": 3, "disagree": 0}}, "PBE0-D3(BJ) against ωB97M-V": {"on_each_member's_sign": {"agree": 3, "disagree": 0}, "on_each_pair's_order": {"agree": 3, "disagree": 0}, "mean_difference": -0.203, "mean_absolute_difference_as_percent_of_the_mean_size": 4.9, "mean_absolute_difference_in_changes_between_members_as_percent_of_their_mean_size": 28.9}, "r²SCAN-D4 against ωB97M-V": {"on_each_member's_sign": {"agree": 3, "disagree": 0}, "on_each_pair's_order": {"agree": 3, "disagree": 0}, "mean_difference": -0.0767, "mean_absolute_difference_as_percent_of_the_mean_size": 4.2, "mean_absolute_difference_in_changes_between_members_as_percent_of_their_mean_size": 36.7}, "B2GP-PLYP-D3(BJ) against ωB97M-V": {"on_each_member's_sign": {"agree": 3, "disagree": 0}, "on_each_pair's_order": {"agree": 3, "disagree": 0}, "mean_difference": 0.0167, "mean_absolute_difference_as_percent_of_the_mean_size": 3.1, "mean_absolute_difference_in_changes_between_members_as_percent_of_their_mean_size": 22.7}, "CCSD(T) against ωB97M-V": {"on_each_member's_sign": {"agree": 3, "disagree": 0}, "on_each_pair's_order": {"agree": 3, "disagree": 0}, "mean_difference": -0.0367, "mean_absolute_difference_as_percent_of_the_mean_size": 2.3, "mean_absolute_difference_in_changes_between_members_as_percent_of_their_mean_size": 21.1}}}]}